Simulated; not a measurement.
{"formula": "Ti3Fe2In", "space_group": "P4/mmm", "property": "orbital make-up of the electronic states", "method": {"name": "r²SCAN, with Löwdin's projections of the states", "program": "our DFT code", "known_error": "In our tests on 61 crystals, our DFT code and VASP agreed within 0.05 eV on a centre and 1 point on a share nine times in ten, but another choice of orbitals often changes a share by 10 to 60% of itself, and typically moves a centre by 0.1 eV, or by 0.3 for an early metal's d and 0.7 for a metal's p."}, "notes": ["Our DFT code projects the states on free atoms' orbitals, made orthogonal by Löwdin's method, and our own script averages over energy, so counts and shares are approximate.", "A shell's centre is the mean energy of the middle 80% of its filled states, over all its element's atoms, and its marks are the means around their 10% and 90% points. Its count includes its share of the bonds, so a formally empty shell has one too.", "Energies are from the Fermi level, and states are counted down to −12 eV, or −17 for Ti 3d, In 5s and In 5p. A shell may have gaps between its marks, so its centre is a mean and needn't be a level. Weight in a distant band can pull a mark far out, and the centre too.", "Densities of states are of both spins, and are converged to about 5%, except beside narrow peaks and in dips. Those at the Fermi level are averaged over about 0.1 eV, so beside a steep edge they take in its tail.", "The rest of the states lies in shells that aren't named, such as most elements' outer s, or in no orbital, as between the atoms. Most metals' empty p shells aren't projected on, so their neighbours' counts and shares take in part of that weight.", "These states are calculated without spin–orbit coupling, which would split In 5p.", "The remaining notes are on the crystal's structure and ground state.", "r²SCAN puts the magnetic metals Cr, Fe and Co too low in energy beside many of their compounds, so one that has been made can seem unstable, most of all where that element is among its competing phases.", "r²SCAN can give a metal moments that are too large, or that the real one lacks, and can choose the wrong order."], "caution": "The crystal's structure or ground state is in some doubt; see the notes after the results.", "values": {"filled_shells": {"Ti 3d": {"electrons_per_atom": 2.9, "centre_eV": -1.93, "lower_mark_eV": -3.8, "upper_mark_eV": -0.5}, "Fe 3d": {"electrons_per_atom": 6.8, "centre_eV": -2.17, "lower_mark_eV": -3.5, "upper_mark_eV": -0.8}, "In 5s": {"electrons_per_atom": 1.1, "centre_eV": -6.43, "lower_mark_eV": -9.1, "upper_mark_eV": -2.9}, "In 5p": {"electrons_per_atom": 2.6, "centre_eV": -3.2, "lower_mark_eV": -7.1, "upper_mark_eV": -0.9}}, "states_at_the_fermi_level_per_eV_per_atom": 0.55, "mean_states_per_eV_per_atom_in_ranges_from_the_fermi_level": {"−1.5 to 0 eV": 0.96, "−0.3 to 0 eV": 0.58, "0 to 0.3 eV": 0.67, "0 to 1.5 eV": 1.01}, "shares_at_the_fermi_level_percent": {"Ti 3d": 59, "Fe 3d": 24, "In 5p": 5, "the rest": 11}, "states_at_the_fermi_level_per_eV_per_atom_of_its_element": {"Ti 3d": 0.65, "Fe 3d": 0.4, "In 5s": 0.013, "In 5p": 0.18}}, "structure": {"cell": {"a": 3.077, "c": 9.799}, "sites": [["Ti", "1a", 0, 0, 0], ["Ti", "2g", 0, 0, 0.2939], ["Fe", "2h", 0.5, 0.5, 0.1566], ["In", "1d", 0.5, 0.5, 0.5]], "relaxed_in": "r²SCAN", "starting_structure": "a guess, made by putting other elements into a known structure and scaling its cell"}, "ground_state": {"method": "r²SCAN", "program": "our DFT code", "energy_above_hull_meV_per_atom": 26, "magnetic_order": "ferrimagnetic", "kind_of_order_is_decided_in_this_method": false}, "notes_on_the_results": {"notes": ["Within 1.5 eV of the Fermi level the density of states, per eV and atom and averaged over about 0.1 eV, is highest (1.49) at +1.20 eV. Within 1.5 eV of the Fermi level it is lowest (0.54) at −0.05 eV.", "The remaining notes are on the crystal's structure and ground state.", "The magnetic order is undecided, since the lowest states are too close to rank with confidence."]}, "run_times": {"this_property": ["Our DFT code, r²SCAN single point with density of states (6 atoms, 576 k-points, 3,087-point k-mesh for the density of states, spin-polarised): 33 s on 16 vCPUs (AMD EPYC)."]}}